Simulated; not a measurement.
{"formula": "Tl2CaPbBr6", "space_group": "P2_1/c", "property": "orbital make-up of the electronic states", "method": {"name": "r²SCAN+rVV10, with Löwdin's projections of the states", "program": "our DFT code", "known_error": "In our tests on 61 crystals, our DFT code and VASP agreed within 0.05 eV on a centre and 1 point on a share nine times in ten, but another choice of orbitals often changes a share by 10 to 60% of itself, and typically moves a centre by 0.1 eV, or by 0.3 for an early metal's d and 0.7 for a metal's p."}, "notes": ["Our DFT code projects the states on free atoms' orbitals, made orthogonal by Löwdin's method, and our own script averages over energy, so counts and shares are approximate.", "A shell's centre is the mean energy of the middle 80% of its filled states, over all its element's atoms, and its marks are the means around their 10% and 90% points. Its count includes its share of the bonds, so a formally empty shell has one too.", "Energies are from the valence-band top, and states are counted down to −17 eV. A shell may have gaps between its marks, so its centre is a mean and needn't be a level. Weight in a distant band can pull a mark far out, and the centre too.", "The shares of the highest filled and the lowest empty state are means over any states that are degenerate with them. Those within 0.3 eV can differ, since a flatter band nearby can outweigh that state.", "The rest of the states lies in shells that aren't named, such as most elements' outer s, or in no orbital, as between the atoms. Most metals' empty p shells aren't projected on, so their neighbours' counts and shares take in part of that weight.", "The empty d shell of Ca is projected on for the shares, and not for the counts.", "The d shell of Ca is wide enough to take in part of the neighbours' states, so its weight in the filled states can be too high.", "These states are calculated without spin–orbit coupling, which would split Br 4p, Pb 6p and Tl 6p.", "The remaining notes are on the crystal's structure and ground state.", "Without spin–orbit coupling, the gap in r²SCAN+rVV10 of a halide of Tl or Pb is typically about 10% too narrow.", "With spin–orbit coupling a gap in r²SCAN+rVV10 is usually too narrow, so it needn't be nearer the real one than the gap without."], "values": {"filled_shells": {"Tl 6s": {"electrons_per_atom": 2.0, "centre_eV": -3.23, "lower_mark_eV": -4.4, "upper_mark_eV": -0.3}, "Tl 6p": {"electrons_per_atom": 0.8, "centre_eV": null, "lower_mark_eV": null, "upper_mark_eV": -1.1}, "Pb 6s": {"electrons_per_atom": 2.0, "centre_eV": -6.31, "lower_mark_eV": -7.6, "upper_mark_eV": -0.5}, "Pb 6p": {"electrons_per_atom": 1.3, "centre_eV": null, "lower_mark_eV": null, "upper_mark_eV": -1.8}, "Br 4p": {"electrons_per_atom": 5.5, "centre_eV": -1.54, "lower_mark_eV": -3.0, "upper_mark_eV": -0.5}}, "shares_within_0.3_eV_of_the_valence_band_top_percent": {"Br 4p": 71, "Tl 6s": 20, "Pb 6s": 5, "Ca 3d": 1, "Tl 6p": 1, "the rest": 1}, "shares_within_0.3_eV_of_the_conduction_band_bottom_percent": {"Pb 6p": 43, "Tl 6p": 27, "Br 4p": 10, "Ca 3d": 6, "the rest": 14}, "shares_of_the_highest_filled_state_percent": {"Br 4p": 76, "Tl 6s": 13, "Pb 6s": 9, "Tl 6p": 1, "the rest": 1}, "shares_of_the_lowest_empty_state_percent": {"Pb 6p": 41, "Tl 6p": 28, "Ca 3d": 7, "Br 4p": 5, "the rest": 19}}, "structure": {"cell": {"a": 7.329, "b": 8.272, "c": 13.196, "beta": 123.05}, "sites": [["Tl", "4e", 0.2946, 0.0988, 0.7508], ["Ca", "2a", 0, 0, 0], ["Pb", "2d", 0.5, 0, 0.5], ["Br", "4e", 0.1162, 0.0326, 0.2446], ["Br", "4e", 0.2176, 0.6909, 0.0579], ["Br", "4e", 0.3826, 0.1768, 0.0549]], "relaxed_in": "r²SCAN+rVV10", "starting_structure": "a calculated one from the Alexandria database"}, "ground_state": {"method": "r²SCAN+rVV10", "program": "our DFT code", "energy_above_hull_meV_per_atom": 26, "magnetic_order": "none"}, "notes_on_the_results": {"notes": ["Part of Tl 6p lies far down, among the s bands, which pull its lower mark down to −13.9 eV, and can pull its centre too, which comes out at −3.88 eV, so neither is given as a value.", "Part of Pb 6p lies far down, among the s bands, which pull its lower mark down to −13.8 eV, and can pull its centre too, which comes out at −3.89 eV, so neither is given as a value."]}, "run_times": {"this_property": ["Our DFT code, r²SCAN+rVV10 single point with density of states, 2 runs (20 atoms, 36 k-points, 280-point k-mesh for the density of states): 30 s to 1.7 min each on 16 vCPUs.", "Of these, the runs added for the analysis of the shells (methods run: r²SCAN+rVV10) used 27 vCPU-minutes.", "Of these, the runs added for the analysis of the band edges (methods run: r²SCAN+rVV10) used 8.0 vCPU-minutes.", "A calculation may also rest on runs that weren't added for it."]}}